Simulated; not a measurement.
{"formula": "CaCo2SiB", "space_group": "I4mm", "property": "relaxed structure and formation energy", "method": {"name": "r²SCAN", "program": "dft", "known_error": "On alloys and other crystals with few anions or none in our tests, it missed measured formation enthalpies by 0.05 eV per atom and volumes by 1.5% on average. Its competing phases and elements may have used any of our builds. Put on one zero, their energies agreed within 0.13 meV per atom in nine of ten, but about one magnetic run in fifty ended in another state."}, "notes": ["A learned potential took the relaxation's first steps, and DFT finished it. No distortion of lower symmetry was looked for, except any that an order of spins or orbitals brings, so the crystal may be unstable against one.", "The hull is built from a list of measured and predicted phases of these elements, in the same method. Most of those were relaxed by a learned potential and then loosely by DFT, which in a few left the potential's cell as it was.", "In our tests the cohesive energies of 22 transition metals missed by 0.4 eV per atom on average, and a compound carries its elements' errors in proportion.", "The states at the Fermi level are averaged over about 0.1 eV.", "Our list of phases has no other structure of this formula, so none was compared.", "r²SCAN puts the magnetic metals Cr, Fe and Co too low in energy beside many of their compounds, so one that has been made can seem unstable, most of all where that element is among its competing phases. In our tests, the formation energies of CoSb, Co₂P, Zr₂Co, HfCo₂, FeGe, FeSi and Cr₃Si lay about 0.1 to 0.2 eV per atom above measured ones, but those of Pt's alloys with Cr or Fe (CrPt₃, FePt, FePt₃ and Fe₃Pt) lay about as far below."], "structure": {"cell": {"a": 3.681, "c": 10.097}, "sites": [["Ca", "2a", 0, 0, 0], ["Co", "4b", 0, 0.5, 0.2304], ["Si", "2a", 0, 0, 0.3492], ["B", "2a", 0, 0, 0.6522]], "relaxed_in": "r²SCAN", "before_relaxation": {"source": "a calculated one from the Open Quantum Materials Database", "space_group": "I4mm", "cell": {"a": 3.715, "c": 9.94}, "sites": [["Ca", "2a", 0, 0, 0], ["Co", "4b", 0, 0.5, 0.2313], ["Si", "2a", 0, 0, 0.3551], ["B", "2a", 0, 0, 0.6488]]}}, "values": {"formation_energy_eV_per_atom": -0.359, "energy_above_hull_meV_per_atom": 87, "cohesive_energy_eV_per_atom": 4.84, "band_gap_eV": 0.0, "states_at_fermi_level_per_eV_per_atom": 0.42, "unenhanced_sommerfeld_coefficient_mJ_per_K2_per_mol_of_atoms": 1.0, "density_g_per_cm3": 4.78, "volume_Å3_per_atom": 13.68, "magnetic_order": "none", "dimensions_of_bonding": 3, "is_polar": true, "nearest_neighbours_Å": {"Co–B": 2.0, "Co–Si": 2.2, "Ca–Co": 2.97}, "neighbours": {"Ca": "8 Co (4 at 2.97 and 4 at 3.29 Å), 4 Si at 3.02 Å and 4 B at 3.02 Å [1 more B at 3.51 Å]", "Co": "2 B at 2.00 Å, 2 Si at 2.20 Å, 4 Co at 2.60 Å and 4 Ca (2 at 2.97 and 2 at 3.29 Å)", "Si": "4 Co at 2.20 Å and 4 Ca at 3.02 Å [1 more Ca at 3.53 Å]", "B": "4 Co at 2.00 Å and 4 Ca at 3.02 Å"}, "shortest_distances_of_other_pairs_Å": {"Ca–Ca": 3.68, "Si–Si": 3.68}, "lowest_mixture_of_other_formulas": [{"formula": "CaCo2B2", "space_group": "I4/mmm", "share_of_atoms": 0.5, "formation_energy_eV_per_atom": -0.346, "structure_is_from": "OQMD"}, {"formula": "CaCo2Si2", "space_group": "I4/mmm", "share_of_atoms": 0.5, "formation_energy_eV_per_atom": -0.547, "structure_is_from": "the Materials Project"}], "energy_above_that_mixture_meV_per_atom": 87}, "notes_on_the_results": {"notes": ["The formation energy is relative to fcc Ca, ferromagnetic fcc Co (lower in r²SCAN than its usual form), diamond Si and α-rhombohedral B.", "No lower state came from starting with parallel or opposed spins."]}, "run_times": {"relaxation_and_ground_state": ["The learned potential PET-OMat, first guess at the structure, which DFT may not use (5 atoms): 15 s on 4 vCPUs (AMD EPYC).", "r²SCAN single point, 11 runs: from 10 s (5 atoms, 512 k-points, light settings) to 42 s (10 atoms, 256 k-points, spin-polarised, light settings) on 4 vCPUs (Intel Xeon), summing to 4.4 min.", "r²SCAN relaxation (5 atoms, 576 k-points, 5 steps): 21 s on 4 vCPUs (Intel Xeon).", "r²SCAN single point with band energies (5 atoms, 800 k-points, bands at 284 k-points): 27 s on 4 vCPUs (Intel Xeon).", "Together these used 22 vCPU-minutes."]}}